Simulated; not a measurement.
{"formula": "KPd2Sb2", "space_group": "C2/m", "property": "Mössbauer parameters", "of": {"nucleus": "121Sb"}, "method": {"name": "r²SCAN+rVV10", "program": "dft", "known_error": "In our tests its isomer shifts missed 16 measured ones by 0.5 mm/s on average, and its quadrupole couplings missed 83 measured ones of various elements, three of them Sb's, by 10% in the median."}, "notes": ["The parameters are for atoms at rest. Velocities are for the γ ray of 37.13 keV. The coupling is eQVzz, for the ground level's tabulated quadrupole moment Q of −543 mb (Stone, IAEA, INDC(NDS)-0833, 2021).", "The isomer shift is against InSb, from the density at the nucleus by a straight line that is fitted to the measured shifts of 16 sites. In our tests that line put InSb itself at +0.47 mm/s, and not at zero. How well it ranks similar crystals hasn't been tested.", "Spin–orbit coupling is left out, which can move the gradients at and beside Sb. In our tests it moved some heavy elements' by next to nothing, and Bi's in Bi₂Se₃ by over half."], "structure": {"cell": {"a": 6.236, "b": 7.039, "c": 6.174, "beta": 115.92}, "sites": [["K", "2a", 0, 0, 0], ["Pd", "4h", 0, 0.205, 0.5], ["Sb", "4i", 0.3899, 0, 0.7072]], "relaxed_in": "r²SCAN+rVV10", "starting_structure": "a calculated one from the Alexandria database"}, "values": {"sites": {"Sb": {"isomer_shift_mm_per_s": -0.37, "quadrupole_coupling_mm_per_s": -9.81, "Vzz_1e21_V_per_m2": 22.4, "asymmetry": 0.03, "Vzz_axis": "at 82° to its shortest bond (to Pd)"}}}, "ground_state": {"method": "r²SCAN+rVV10", "program": "dft", "energy_above_hull_meV_per_atom": 1, "magnetic_order": "none"}, "notes_on_the_results": {"notes": ["By Löwdin's projections, Sb's valence shell holds 1.70 s and 3.53 p electrons, of which the p orbital along the axis of Vzz holds 1.03 electrons, and the two across it 1.25 each on average. These counts move charge from anions to cations, so they compare only between sites with like neighbours, and to about 0.03 electron. In our tests such counts followed large changes of a gradient, but not always those of about 10%. In a few test crystals an s electron was worth about −19 mm/s of shift, and a p electron +1."]}, "run_times": {"this_property": ["r²SCAN+rVV10 single point with electric field gradients, 2 runs (5 atoms): 6 s (1,600 k-points) and 11 s (3,456 k-points) on 16 vCPUs (AMD EPYC).", "r²SCAN+rVV10 single point (5 atoms, 768 k-points): 5 s on 16 vCPUs (AMD EPYC).", "Together these used 5.9 vCPU-minutes."]}}